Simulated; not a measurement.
{"material": "amorphous SiO₂/largely crystalline HfO₂ with an oxide layer of 50% Dy and 50% Ga", "family": "dipole layers between amorphous silica and largely crystalline hafnia", "design": {"dopant": "Ga", "codopant": "Dy", "share": 50}, "added_cations_1e14_per_cm2": {"Dy": 3.63, "Ga": 3.63}, "method": "Learned potentials made this structure. NEP89 quenched the two films, and PET-MAD relaxed them, and then, with every mass set to 25 u, melted the middle of the stack at 5000 K, held it at 3200 K for 4.5 ps, cooled it to 1400 K in 9 ps and then to 100 K, and relaxed it. r²SCAN in our DFT code at 500 eV (PAW, Γ point, dipole correction) then relaxed it for up to 12 steps, towards 0.12 eV/Å. Atoms tagged 0 stayed where the potentials put them, and those tagged 2 moved as one body. The undoped stacks' and crystalline oxides' values were calculated beforehand in our DFT code, with the same PAW files. A threshold shift is the vacuum step of a blank, which is the same stack with a layer of HfO₂, less this stack's. The learned potential is poor for open 4f shells, so it melted Y in place of Dy, and only the DFT relaxation tells the two apart. There Dy is trivalent, with its 4f electrons held in the core, so their levels are left out of the gap.", "check_against_measurements": "This method missed its check: for six elements, differences between mean shifts were 0.32 V off, where 0.25 was allowed and predicting no change gives 0.44. That supports a large change's direction, and not its size. The other quantities are unchecked. Measured with Dy alone, in other stacks: about −0.25 V from a 1 nm cap, of which an unknown share reached the interface (Van Elshocht et al., Journal of Vacuum Science and Technology B 27, 209, 2009). No measured shift was compared for Ga.", "limits": "There is no silicon channel, gate metal or fixed charge, and the layer was put at the interface by hand. The potentials have no explicit long-range electrostatics. PET-MAD's energies favour large dipoles more than r²SCAN's do, so it probably exaggerates differences between layers. The slab's free faces can set its gap. The melt's height is fixed by an assumed volume for each oxide, which the added thickness mostly repeats.", "note": "This is one small glass. Its step scatters from glass to glass by 0.6 to 1.2 V, depending on the layer, so only the mean of many is a prediction. A state's shares are as our DFT code divides it among the atoms, and another division would give other shares.", "caution": "Some of these results are doubtful; see the notes after them.", "zero_of_the_shifts": "The blank only adds HfO₂ to HfO₂, which should shift nothing, yet its vacuum step lies 0.26 ± 0.05 V from that of the stack with no layer, for an unknown cause. So the zero of these shifts is unsure by about that much, and those from the blank were mostly more negative than the measured ones. This layer's mean shift is negative from the blank and positive from the stack with no layer, so the calculation doesn't show which way it moves a threshold.", "threshold_shift_of_all_cells_V": {"mean": -0.204, "standard_error": 0.069, "cells": 127, "mean_from_the_stack_with_no_layer": 0.061}, "r2SCAN": {"vacuum_step_hafnia_less_silica_eV": -0.637, "slab_gap_eV": 3.691, "highest_filled_state_shares": {"O": 0.92, "Si": 0.06, "Hf": 0.0, "Dy": 0.01, "Ga": 0.0}, "lowest_empty_state_shares": {"O": 0.55, "Si": 0.43, "Hf": 0.0, "Dy": 0.01, "Ga": 0.01}, "threshold_shift_V": -0.947, "largest_force_left_eV_per_angstrom": 0.093, "dopants": {"Dy": {"effective_coordination_number": 4.62, "oxygen_bond_angstrom": 2.225, "share_of_its_oxygens_on_Si": 0.47, "share_of_its_oxygens_on_Hf": 0.47}, "Ga": {"effective_coordination_number": 3.92, "oxygen_bond_angstrom": 1.853, "share_of_its_oxygens_on_Si": 0.2, "share_of_its_oxygens_on_Hf": 0.67}}, "Si_O_Si_bridges": 41, "oxygens_on_one_Si": 13, "O_O_bonds": 0}, "structure_from_the_learned_potentials": {"cell_angstrom": [10.5, 10.5, 29.0], "elements": "O O Si O O O O Si O O O Si O O O Si O Si Si O O O O O O O Si O Si Si O O O Si O O Si O Si O Si O O O O Si O O Si O Si O O O O Si O O Si O O Si Si O O Si Si O Si Si O O O Hf O Hf O Hf Hf Hf Hf Hf O O O O O Hf O O O O O O O Hf O Hf O Hf O Hf O O Hf O Hf O Hf O O O Hf O O O O Hf O O O O O Hf O Hf Hf O O O Hf O Hf O O O O Hf O Hf O O O O Dy O Dy O Ga O O O Ga O Dy O Ga Ga O Dy O O O O", "tags": "01110110011110011111010011011001010100000110011000001100011110110000110111122212122222121112121122212221112212111122212212121121121111112222212111111111111111111111", "positions_angstrom": [[8.967, 6.445, 8.306], [2.591, 10.187, 14.973], [0.355, 2.618, 11.178], [5.373, 6.492, 9.921], [9.405, 0.626, 8.193], [9.764, 6.435, 12.609], [9.16, 5.01, 10.436], [9.169, 3.607, 6.438], [5.308, 5.463, 5.479], [3.423, 2.51, 13.321], [8.508, 9.825, 13.425], [0.633, 7.374, 12.524], [3.992, 7.678, 11.572], [7.286, 8.563, 8.07], [1.901, 3.538, 7.72], [3.962, 9.86, 14.053], [7.132, 1.231, 9.648], [2.011, 4.319, 9.1], [8.764, 1.08, 9.634], [2.969, 9.552, 9.925], [4.008, 9.13, 7.559], [3.544, 4.784, 9.331], [6.119, 5.39, 7.911], [0.86, 5.498, 8.98], [5.992, 3.05, 13.764], [8.354, 2.136, 14.588], [3.455, 10.267, 8.555], [8.183, 4.289, 12.92], [3.922, 9.213, 11.215], [6.698, 5.622, 6.36], [3.082, 10.198, 5.397], [9.618, 2.39, 10.151], [2.336, 0.606, 7.731], [1.042, 9.534, 15.018], [7.866, 4.524, 6.012], [0.675, 1.286, 11.987], [9.377, 0.523, 6.566], [7.292, 7.122, 6.004], [1.704, 3.716, 6.117], [3.676, 7.601, 5.264], [1.979, 0.696, 6.136], [3.314, 9.908, 12.55], [6.42, 7.122, 12.512], [3.804, 6.419, 7.444], [4.608, 0.813, 9.077], [7.522, 3.427, 14.155], [5.337, 1.79, 11.547], [8.884, 2.026, 6.113], [8.414, 7.812, 8.981], [9.402, 3.874, 8.023], [4.685, 5.792, 8.635], [0.396, 0.261, 5.988], [1.674, 3.318, 10.377], [4.804, 8.61, 14.553], [2.661, 4.949, 5.554], [9.754, 5.168, 8.928], [0.123, 4.007, 5.755], [0.12, 3.878, 12.23], [4.937, 1.994, 13.126], [4.651, 5.196, 12.166], [8.494, 8.0, 10.473], [7.172, 8.71, 6.436], [9.364, 4.976, 12.053], [5.445, 9.8, 10.921], [8.358, 9.813, 6.067], [4.127, 9.036, 5.943], [3.829, 6.07, 5.861], [2.122, 2.226, 5.56], [5.214, 6.588, 11.596], [5.691, 0.795, 10.303], [5.762, 9.239, 5.77], [9.094, 10.462, 10.685], [9.939, 6.044, 15.306], [10.136, 10.038, 12.224], [2.339, 9.743, 18.118], [3.891, 9.453, 22.202], [0.39, 5.572, 23.682], [2.138, 1.616, 23.305], [3.796, 8.324, 18.535], [7.387, 4.209, 22.212], [5.56, 5.802, 19.515], [2.14, 6.869, 23.31], [9.129, 5.619, 21.73], [7.391, 8.017, 23.736], [9.127, 0.368, 21.718], [0.389, 8.015, 23.732], [3.918, 9.662, 20.11], [0.389, 4.206, 22.207], [7.471, 9.704, 19.905], [2.24, 1.903, 17.804], [3.879, 1.65, 19.844], [5.642, 8.339, 21.921], [7.282, 1.692, 20.09], [2.138, 5.618, 21.726], [9.404, 7.519, 18.516], [0.443, 8.774, 18.224], [7.386, 2.764, 23.734], [7.388, 9.455, 22.202], [9.136, 3.093, 21.918], [8.892, 5.883, 19.582], [9.138, 8.339, 21.918], [0.388, 9.454, 22.203], [7.383, 0.322, 23.676], [0.297, 4.786, 19.963], [7.604, 8.705, 17.849], [0.444, 9.759, 20.065], [9.135, 1.618, 23.304], [5.637, 3.092, 21.92], [2.161, 0.638, 19.567], [5.64, 5.621, 21.728], [2.147, 4.394, 18.166], [7.129, 6.983, 19.229], [0.291, 3.319, 18.237], [5.602, 9.312, 18.132], [3.89, 0.319, 23.675], [2.14, 3.089, 21.915], [0.389, 2.762, 23.727], [9.071, 0.762, 19.63], [5.636, 0.369, 21.716], [3.889, 8.014, 23.732], [7.384, 4.495, 20.054], [2.139, 8.339, 21.918], [0.453, 3.254, 16.221], [5.64, 6.868, 23.314], [7.668, 9.74, 16.009], [3.937, 3.028, 18.322], [5.637, 1.615, 23.305], [5.7, 1.839, 18.13], [3.95, 4.387, 20.008], [0.381, 0.321, 23.674], [5.672, 0.414, 19.587], [8.883, 2.392, 18.283], [2.27, 5.679, 19.648], [9.26, 10.041, 18.027], [0.672, 8.585, 13.731], [0.435, 1.823, 19.661], [7.386, 5.572, 23.692], [9.138, 6.869, 23.314], [3.886, 2.761, 23.734], [3.889, 4.206, 22.209], [2.136, 0.366, 21.722], [2.236, 4.438, 14.612], [3.889, 5.571, 23.684], [3.949, 6.982, 20.056], [2.728, 4.484, 12.452], [5.854, 4.354, 18.048], [6.96, 8.332, 14.218], [0.494, 8.47, 11.354], [8.693, 0.388, 14.991], [7.298, 4.49, 15.416], [1.806, 7.29, 18.633], [5.0, 0.641, 14.064], [7.154, 3.004, 18.722], [4.073, 3.35, 16.31], [5.209, 5.161, 16.102], [4.602, 6.588, 17.671], [8.488, 5.683, 16.305], [0.678, 4.839, 15.311], [7.316, 7.115, 16.32], [2.39, 2.307, 15.431], [9.186, 4.9, 17.86], [1.834, 6.381, 12.594], [0.103, 0.356, 14.866], [0.732, 8.653, 16.284]]}, "structure_after_r2SCAN": {"cell_angstrom": [10.5, 10.5, 29.0], "elements": "O O Si O O O O Si O O O Si O O O Si O Si Si O O O O O O O Si O Si Si O O O Si O O Si O Si O Si O O O O Si O O Si O Si O O O O Si O O Si O O Si Si O O Si Si O Si Si O O O Hf O Hf O Hf Hf Hf Hf Hf O O O O O Hf O O O O O O O Hf O Hf O Hf O Hf O O Hf O Hf O Hf O O O Hf O O O O Hf O O O O O Hf O Hf Hf O O O Hf O Hf O O O O Hf O Hf O O O O Dy O Dy O Ga O O O Ga O Dy O Ga Ga O Dy O O O O", "tags": "01110110011110011111010011011001010100000110011000001100011110110000110111122212122222121112121122212221112212111122212212121121121111112222212111111111111111111111", "positions_angstrom": [[8.967, 6.445, 8.306], [2.735, 10.127, 14.831], [0.407, 2.569, 11.122], [5.37, 6.514, 9.9], [9.405, 0.626, 8.193], [9.888, 6.411, 12.51], [9.176, 4.979, 10.419], [9.169, 3.607, 6.438], [5.308, 5.463, 5.479], [3.535, 2.426, 13.149], [8.649, 9.615, 13.323], [0.754, 7.308, 12.204], [4.154, 7.701, 11.66], [7.286, 8.563, 8.07], [1.901, 3.538, 7.72], [4.145, 9.846, 13.959], [7.148, 1.278, 9.5], [2.013, 4.332, 9.09], [8.767, 1.105, 9.615], [3.043, 9.486, 9.913], [4.008, 9.13, 7.559], [3.552, 4.784, 9.338], [6.119, 5.39, 7.911], [0.86, 5.498, 8.98], [6.085, 3.052, 13.712], [8.465, 1.968, 14.324], [3.455, 10.267, 8.555], [8.265, 4.25, 12.847], [4.072, 9.194, 11.155], [6.698, 5.622, 6.36], [3.082, 10.198, 5.397], [9.649, 2.396, 10.119], [2.336, 0.606, 7.731], [1.219, 9.411, 14.749], [7.866, 4.524, 6.012], [0.777, 1.207, 11.846], [9.377, 0.523, 6.566], [7.292, 7.122, 6.004], [1.704, 3.716, 6.117], [3.676, 7.601, 5.264], [1.979, 0.696, 6.136], [3.523, 9.985, 12.451], [6.608, 6.999, 12.42], [3.804, 6.419, 7.444], [4.608, 0.813, 9.077], [7.662, 3.31, 14.036], [5.523, 1.735, 11.509], [8.884, 2.026, 6.113], [8.414, 7.812, 8.981], [9.402, 3.874, 8.023], [4.685, 5.792, 8.635], [0.396, 0.261, 5.988], [1.71, 3.284, 10.322], [4.969, 8.577, 14.415], [2.661, 4.949, 5.554], [9.754, 5.168, 8.928], [0.123, 4.007, 5.755], [0.182, 3.808, 12.198], [5.067, 1.956, 13.06], [4.769, 5.171, 12.156], [8.5, 8.025, 10.468], [7.172, 8.71, 6.436], [9.46, 4.939, 12.016], [5.583, 9.752, 10.779], [8.358, 9.813, 6.067], [4.127, 9.036, 5.943], [3.829, 6.07, 5.861], [2.122, 2.226, 5.56], [5.323, 6.561, 11.579], [5.77, 0.776, 10.221], [5.762, 9.239, 5.77], [8.998, 10.533, 10.737], [10.158, 5.949, 15.122], [10.212, 9.969, 12.099], [2.54, 9.552, 17.809], [4.102, 9.269, 21.898], [0.601, 5.388, 23.378], [2.349, 1.432, 23.001], [3.996, 8.13, 18.227], [7.598, 4.025, 21.908], [5.76, 5.612, 19.207], [2.351, 6.684, 23.006], [9.34, 5.435, 21.426], [7.602, 7.832, 23.433], [9.338, 0.184, 21.415], [0.6, 7.83, 23.429], [4.099, 9.474, 19.805], [0.6, 4.021, 21.903], [7.688, 9.519, 19.618], [2.424, 1.717, 17.527], [4.08, 1.46, 19.56], [5.853, 8.154, 21.617], [7.479, 1.503, 19.779], [2.349, 5.434, 21.423], [9.607, 7.344, 18.271], [0.651, 8.581, 17.941], [7.598, 2.58, 23.43], [7.6, 9.271, 21.898], [9.347, 2.908, 21.614], [9.09, 5.703, 19.317], [9.349, 8.154, 21.614], [0.599, 9.27, 21.9], [7.594, 0.138, 23.372], [0.513, 4.585, 19.681], [7.818, 8.541, 17.635], [0.67, 9.571, 19.77], [9.346, 1.434, 23.0], [5.848, 2.908, 21.617], [2.362, 0.44, 19.268], [5.851, 5.436, 21.424], [2.338, 4.22, 17.856], [7.332, 6.791, 18.965], [0.483, 3.148, 17.976], [5.799, 9.109, 17.886], [4.102, 0.135, 23.371], [2.352, 2.905, 21.611], [0.6, 2.578, 23.424], [9.282, 0.596, 19.34], [5.847, 0.185, 21.413], [4.1, 7.829, 23.428], [7.588, 4.303, 19.748], [2.35, 8.155, 21.614], [0.628, 3.116, 15.938], [5.852, 6.684, 23.011], [7.787, 9.661, 15.864], [4.137, 2.827, 18.048], [5.848, 1.43, 23.001], [5.888, 1.635, 17.825], [4.15, 4.201, 19.704], [0.592, 0.137, 23.371], [5.857, 0.224, 19.287], [9.081, 2.218, 17.98], [2.476, 5.494, 19.342], [9.496, 9.874, 17.751], [0.998, 8.457, 13.438], [0.632, 1.646, 19.382], [7.597, 5.388, 23.388], [9.349, 6.685, 23.01], [4.097, 2.577, 23.43], [4.1, 4.021, 21.905], [2.347, 0.182, 21.418], [2.469, 4.448, 14.43], [4.1, 5.387, 23.38], [4.157, 6.797, 19.745], [2.858, 4.402, 12.276], [6.037, 4.146, 17.757], [7.116, 8.2, 14.126], [0.5, 8.45, 11.097], [8.83, 0.25, 14.828], [7.517, 4.314, 15.334], [2.007, 7.095, 18.32], [5.143, 0.648, 14.049], [7.342, 2.811, 18.411], [4.239, 3.142, 16.045], [5.363, 4.922, 15.786], [4.801, 6.377, 17.358], [8.702, 5.562, 16.095], [0.908, 4.76, 15.159], [7.547, 6.997, 16.092], [2.526, 2.169, 15.208], [9.426, 4.736, 17.609], [1.896, 6.258, 11.998], [0.241, 0.203, 14.541], [0.859, 8.517, 15.988]]}, "notes_on_the_results": {"known_limit": "Where our DFT code holds a lanthanide's 4f shell in the core, it uses pslibrary's PAW files with an added f projector. That projector was set by agreement with VASP, so a repeat in VASP isn't wholly independent. "}, "run_times": ["melt and quench of 2 cells with the learned potential PET-MAD, 64 runs (164 atoms): 2,379 to 7,115 s each on 4 vCPUs (AMD EPYC, Intel Xeon).", "r²SCAN relaxation in our DFT code, 128 runs (164 atoms): 133 to 1,207 s each on 16 vCPUs (AMD EPYC, Intel Xeon).", "HSE06 single point in our DFT code, 4 runs (164 atoms): 446 to 975 s each on 16 vCPUs (AMD EPYC, Intel Xeon)."]}